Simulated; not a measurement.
{"formula": "BaSrCa2Pt", "space_group": "P4/mmm", "property": "relaxed structure and formation energy", "method": {"name": "r²SCAN", "program": "our DFT code", "known_error": "On alloys and other crystals with few anions or none in our tests, it missed measured formation enthalpies by 0.05 eV per atom and volumes by 1.5% on average. Its competing phases and elements may have used any of our builds. Put on one zero, their energies agreed within 0.13 meV per atom in nine of ten, but about one magnetic run in fifty ended in another state."}, "notes": ["A learned potential took the relaxation's first steps, and DFT finished it. No distortion of lower symmetry was looked for, except any that an order of spins or orbitals brings, so the crystal may be unstable against one.", "The values with spin–orbit coupling rest on a further run, with no atom moved. All the others leave it out. In our tests on six compounds, our DFT code and VASP differed by 0.01 eV per atom on average in the coupling's effect on the formation energy.", "The hull is built from a list of measured and predicted phases of these elements, in the same method. Most of those were relaxed by a learned potential and then loosely by DFT, which in a few left the potential's cell as it was.", "In our tests the cohesive energies of 22 transition metals missed by 0.4 eV per atom on average, and a compound carries its elements' errors in proportion.", "The states at the Fermi level are averaged over about 0.1 eV.", "The formation energy is relative to bcc Ba, fcc Sr (ferromagnetic in r²SCAN, unlike the real metal; the moments lower that metal by about 8 meV per Sr atom), fcc Ca and fcc Pt.", "Our list of phases has no other structure of this formula, so none was compared."], "structure": {"cell": {"a": 5.789, "c": 6.18}, "sites": [["Ba", "1a", 0, 0, 0], ["Sr", "1c", 0.5, 0.5, 0], ["Ca", "2e", 0, 0.5, 0.5], ["Pt", "1b", 0, 0, 0.5]], "relaxed_in": "r²SCAN", "before_relaxation": {"source": "a calculated one from the Alexandria database", "space_group": "P4/mmm", "cell": {"a": 5.791, "c": 6.217}, "sites": [["Ba", "1a", 0, 0, 0], ["Sr", "1c", 0.5, 0.5, 0], ["Ca", "2e", 0, 0.5, 0.5], ["Pt", "1b", 0, 0, 0.5]]}}, "values": {"formation_energy_eV_per_atom": -0.448, "energy_above_hull_meV_per_atom": 67, "cohesive_energy_eV_per_atom": 3.18, "band_gap_eV": 0.0, "states_at_fermi_level_per_eV_per_atom": 0.63, "unenhanced_sommerfeld_coefficient_mJ_per_K2_per_mol_of_atoms": 1.49, "density_g_per_cm3": 4.01, "volume_Å3_per_atom": 41.42, "magnetic_order": "none", "formation_energy_with_spin_orbit_eV_per_atom": -0.421, "band_gap_with_spin_orbit_eV": 0.0, "states_at_fermi_level_with_spin_orbit_per_eV_per_atom": 0.68, "dimensions_of_bonding": 3, "is_polar": false, "nearest_neighbours_Å": {"Ca–Pt": 2.89, "Ba–Pt": 3.09, "Ba–Sr": 4.09}, "neighbours": {"Ba": "2 Pt at 3.09 Å (180° apart) and 4 Sr at 4.09 Å", "Sr": "4 Ba at 4.09 Å and 8 Ca at 4.23 Å [cuboctahedron]", "Ca": "2 Pt at 2.89 Å (180° apart), 4 Ca at 4.09 Å, 4 Ba at 4.23 Å and 4 Sr at 4.23 Å", "Pt": "4 Ca at 2.89 Å and 2 Ba at 3.09 Å"}, "lowest_mixture_of_other_formulas": [{"formula": "Ca7Pt3", "space_group": "Pnma", "share_of_atoms": 0.571, "formation_energy_eV_per_atom": -0.769, "structure_is_by_analogy": true}, {"formula": "Ba13Sr2", "space_group": "P-1", "share_of_atoms": 0.23, "formation_energy_eV_per_atom": -0.022, "structure_is_from": "Alexandria"}, {"formula": "Sr6Pt", "space_group": "Pnma", "share_of_atoms": 0.198, "formation_energy_eV_per_atom": -0.349, "structure_is_from": "Alexandria"}, {"formula": "Ba3Pt", "space_group": "R-3", "share_of_atoms": 0.001, "formation_energy_eV_per_atom": -0.579, "structure_is_from": "our own calculations"}], "energy_above_that_mixture_meV_per_atom": 67}, "notes_on_the_results": {"notes": ["No lower state came from starting with parallel or opposed spins."]}, "run_times": {"relaxation_and_ground_state": ["The learned potential PET-MAD, first guess at the structure, which DFT may not use (5 atoms): 12 s on 4 vCPUs (AMD EPYC).", "Our DFT code, r²SCAN single point, 10 runs: from 3 s (5 atoms, 150 k-points, light settings) to 28 s (10 atoms, 96 k-points, spin-polarised, light settings) on 4 vCPUs (AMD EPYC), summing to 88 s.", "Our DFT code, r²SCAN relaxation (5 atoms, 192 k-points, 5 steps): 7 s on 4 vCPUs (AMD EPYC).", "Our DFT code, r²SCAN relaxation (5 atoms, 432 k-points, 4 steps): 12 s on 16 vCPUs (AMD EPYC).", "Our DFT code, r²SCAN single point with band energies (5 atoms, 200 k-points, bands at 125 k-points): 8 s on 4 vCPUs (AMD EPYC).", "Our DFT code, r²SCAN single point with density of states (5 atoms, 5×5×5 k-mesh, 10×10×10 k-mesh for the density of states): 18 s on 4 vCPUs (Intel Xeon).", "Our DFT code, r²SCAN+SOC single point with density of states (5 atoms, 5×5×5 k-mesh, 10×10×10 k-mesh for the density of states): 13 s on 16 vCPUs (Intel Xeon).", "Together these used 16 vCPU-minutes."]}}